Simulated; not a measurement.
{"formula": "CoTiO3", "space_group": "R-3", "property": "the optical frequencies, with the atoms that move in each", "method": {"name": "lattice dynamics at Γ, starting from the crystal as relaxed in r²SCAN+U (U = 2.3 eV on Co and 1.4 eV on Ti)", "program": "our DFT code", "run_in": "r²SCAN+U", "as_run": ["Our DFT code calculated the vibrations at Γ from displacements in r²SCAN+U, for the relaxed crystal, in its magnetic order."], "in_general": "The harmonic frequencies at the zone centre of the primitive cell are calculated in the ground state's own method and magnetic order, for a metal or an insulator. They leave out the longitudinal shift, anharmonicity and the rest of the zone, so they can't show that a crystal is stable. Against 15 or more crystals' measurements, r²SCAN's and HSE06's highest frequency was typically 2 or 3% off, more if soft. Our DFT code gives the force constants, or VASP the forces on displaced atoms, from which our own scripts take them. The scripts impose the crystal's symmetry and the acoustic sum rule, and find the modes."}, "notes": ["Our DFT code calculated the vibrations at Γ from displacements in r²SCAN+U, for the relaxed crystal, in its magnetic order."], "structure": {"cell": {"a": 5.08, "c": 13.897}, "sites": [["Co", "6c", 0, 0, 0.1432], ["Ti", "6c", 0, 0, 0.3546], ["O", "18f", 0.0183, 0.3719, 0.9208]], "relaxed_in": "r²SCAN+U (U = 2.3 eV on Co and 1.4 eV on Ti)", "starting_structure": "a measured one from the Crystallography Open Database"}, "values": {"lowest_optical_vibration_at_Γ_in_cm⁻¹": 166, "highest_vibration_at_Γ_without_the_longitudinal_shift_in_cm⁻¹": 694}, "notes_on_the_results": {"notes": ["Optical vibrations at Γ in cm⁻¹, each with the element that has the largest share of its kinetic energy: 166 (87% Co), 213 (×2, 89% Co), 232 (×2, 48% Co), 233 (53% Co), 244 (86% Ti), 272 (×2, 93% O), 302 (×2, 76% O), 335 (×2, 53% Ti), 385 (59% O), 385 (99% O), 421 (×2, 92% O), 466 (×2, 68% O), 478 (99% O), 496 (71% O), 513 (×2, 87% O), 606 (×2, 88% O), 679 (95% O), 694 (99% O). In a polar crystal these are the transverse frequencies.", "Each element's frequency in cm⁻¹, if one of its atoms moved in every primitive cell, all in step, with the other atoms held, as a root mean square over sites and directions: Co 212, Ti 339 and O 453. The root mean square of all the frequencies at Γ, with the three acoustic ones as zero, is 394 cm⁻¹."]}, "run_times": {"this_calculation": ["Our DFT code, r²SCAN+U finite-difference Γ-point phonons with their ground state (20 atoms, 81 k-points, spin-polarised): 20 min on 16 vCPUs (AMD EPYC)."]}}